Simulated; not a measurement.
{"molecule": "B(CF3)3", "what": "The cross section and rate for the ionisation of tris(trifluoromethyl)borane by electrons, with its polarisability, in the gas", "formula": "C3BF9", "ligands": {"CF3": "trifluoromethyl"}, "about": "Each species is calculated as one molecule in vacuum, in its lowest form found. Molecules are chosen to fill series, and some have never been made.", "series": ["The ions of M(CF3)3, in the gas", "The ions of BX3, in the gas", "The ions of BH₃₋ₙ(CF3)ₙ, in the gas", "The ions of B(CF3)ₙ, in the gas", "The ions of B(CF3)₃₋ₙClₙ, in the gas"], "method": {"structure": "The lowest form found of the neutral, a singlet, from starts that the learned potential OrbMol-v2 proposed. It was relaxed in ωB97X-D3(BJ), in PySCF.", "cross_section": "The binary-encounter-Bethe (BEB) model of Kim and Rudd (Phys. Rev. A 50, 3954), a formula with no fitted constant, on the binding and kinetic energies of Hartree–Fock orbitals from PySCF 2.15.1. Those are in def2-TZVP. The level with the largest share (99%) of the orbital that ωB97X-D3(BJ)'s ion lacks is moved to ωB97M-V's vertical ionisation energy, as is any that lies above that, and the others keep Hartree–Fock's energies, which are often too deep. The rates depend strongly on those levels, so they're rougher than the peak. It's the total over all the ions that a collision gives, but leaves out excitation followed by autoionisation. Orbitals of like energies are listed together.", "on_G₀W₀'s_levels": "The same sum, on ωB97X-D3(BJ)'s orbitals in that basis, with their binding energies from PySCF's G₀W₀ (density-fitted, by analytic continuation), and with no level moved. Each estimates a band of the photoelectron spectrum, without spin–orbit coupling, though beyond about 20 eV a real band often breaks up into satellites. Levels that DFT puts deeper than 40 eV only keep DFT's energies, and are marked so. A level's make-up is Löwdin's, in the free atoms' orbitals.", "dipole_and_polarisability": "ωB97M-V without its VV10 term, in PySCF, with all electrons in x2c-TZVPPall and diffuse functions. The polarisability is the electronic part alone, from the dipole in small static fields."}, "checks_against_measurements": ["On 13 measured peak cross sections of main-group molecules (etchants, CO2 and halides of Si, Ga, Ge and Sn), BEB on Hartree–Fock's levels is off by a mean of 1.54 Å² (20.6%), and it misses the limits that were set beforehand (20% in values, 50% in their differences, and 85% of those with the right sign). Its mean signed error is -9.8%, and its largest is 3.71 Å². Its differences between related molecules are 38% off, and 10 of the 11 that are clearly not zero have the right sign. On those 13, BEB on G₀W₀'s levels is off by 22.7%, and misses the limits too. On 7 more (alcohols, oxides of nitrogen and C2H2), which are too few to judge, the two are off by 12.5% and 20.6%, or 16.1% and 19.5% with a rough value for SiMe4.", "The rates, and the cross sections away from the peak, aren't checked.", "On 240 measured photoelectron bands up to 20 eV, of 50 small closed-shell molecules with no metal (matched in order), G₀W₀ is off by a mean of 0.24 eV (1.6%) and at most 1.0 eV, which passes the limit of 3% that was set beforehand. On 58 measured first bands of closed shells, many with heavy atoms, G₀W₀ is off by a mean of 0.15 eV (1.3%) and at most 0.5 eV, which passes the limit of 3% that was set beforehand. Radicals' aren't checked.", "On 16 measured polarisabilities (of hydrides, halides, three metallocenes and OsO4), ωB97M-V is off by a mean of 0.31 Å³ (3.6%), which passes the limit of 6% that was set beforehand, as do its trends. It had no case like this one, so this counts as unchecked."], "doubts": ["Some of these results are doubtful; see the notes after them."], "vertical_ionisation_energy_eV": {"ωB97M-V": 13.4, "PBE0-D3(BJ)": 13.0, "r²SCAN-D4": 12.39, "B2GP-PLYP-D3(BJ)": 13.51}, "Hartree–Fock_orbitals_[binding_eV,kinetic_eV,electrons]": [[15.5, 68.8, 4, "moved to the ionisation energy"], [18.0, 78.9, 2], [18.5, 94.4, 8], [18.9, 90.7, 10], [20.1, 84.9, 12], [22.9, 74.3, 12], [23.5, 67.4, 4], [24.7, 62.7, 2], [27.3, 77.8, 4], [28.6, 63.4, 2], [45.2, 105.2, 12], [47.7, 91.5, 6], [210.5, 296.6, 2], [313.8, 436.5, 6], [717.5, 1013.4, 18]], "BEB_cross_section_Å²": {"15 eV": 0.13, "20 eV": 0.739, "30 eV": 4.32, "50 eV": 9.34, "70 eV": 11.8, "100 eV": 13.1, "200 eV": 12.6, "500 eV": 8.58, "1000 eV": 5.54}, "its_peak": {"eV": 126, "Å²": 13.4}, "BEB_rate_coefficient_for_Maxwellian_electrons_m³_per_s": {"kT = 2 eV": {"value": 2e-17, "with_the_methods'_highest_and_lowest_ionisation_energies": [1.9e-17, 3.4e-17]}, "kT = 3 eV": {"value": 3.4e-16, "with_the_methods'_highest_and_lowest_ionisation_energies": [3.3e-16, 4.5e-16]}, "kT = 5 eV": {"value": 4.4e-15, "with_the_methods'_highest_and_lowest_ionisation_energies": [4.3e-15, 5e-15]}, "kT = 10 eV": {"value": 4.2e-14, "with_the_methods'_highest_and_lowest_ionisation_energies": [4.2e-14, 4.5e-14]}}, "on_G₀W₀'s_levels": {"G₀W₀_levels_[binding_eV,kinetic_eV,electrons,make-up]": [[13.9, 74.6, 4, "58% F 2p, 20% B 2p"], [16.0, 85.3, 2, "84% F 2p"], [16.0, 95.6, 8, "99% F 2p"], [16.6, 91.5, 10, "98% F 2p"], [17.6, 85.1, 12, "99% F 2p"], [20.3, 68.2, 4, "65% F 2p, 24% C 2p"], [20.9, 77.4, 8, "75% F 2p"], [21.1, 68.5, 4, "63% F 2p, 22% C 2p"], [22.2, 63.6, 2, "54% F 2p, 29% C 2p"], [24.3, 81.4, 4, "51% F 2p, 21% C 2s"], [25.3, 63.9, 2, "28% F 2p, 21% C 2s"], [38.8, 105.6, 12, "82% F 2s"], [40.2, 89.9, 6, "68% F 2s", "DFT's"], [189.7, 296.1, 2, "99% B 1s", "DFT's"], [287.0, 435.9, 6, "99% C 1s", "DFT's"], [675.5, 1012.8, 18, "100% F 1s", "DFT's"]], "BEB_cross_section_Å²": {"15 eV": 0.0757, "20 eV": 1.5, "30 eV": 6.16, "50 eV": 11.9, "70 eV": 14.4, "100 eV": 15.8, "200 eV": 14.8, "500 eV": 9.92, "1000 eV": 6.36}, "its_peak": {"eV": 118, "Å²": 15.9}, "BEB_rate_coefficient_for_Maxwellian_electrons_m³_per_s": {"kT = 2 eV": 2.8e-17, "kT = 3 eV": 5.1e-16, "kT = 5 eV": 6.6e-15, "kT = 10 eV": 5.8e-14}, "agreement": "Its first level, at 13.91 eV, is 4% above ωB97M-V's vertical ionisation energy. Its peak is 19% above that on Hartree–Fock's levels, and its rate at kT = 3 eV is 53% above theirs."}, "in_ωB97M-V": {"dipole_moment_D": 0.01, "mean_polarisability_Å³": 8.76}, "atoms_in_ωB97X-D3(BJ)_Å": "B 0.000 0.000 0.000; F -1.812 1.582 -0.631; C -1.559 0.392 -0.064; F -2.232 -0.546 -0.765; F -2.057 0.423 1.192; F -0.564 -2.182 1.053; C 0.449 -1.416 0.617; F 1.282 -1.207 1.661; F 1.117 -2.118 -0.325; F 1.018 2.191 0.125; C 1.110 1.025 -0.552; F 2.375 0.591 -0.442; F 0.876 1.274 -1.860", "notes_on_the_results": {"doubts": ["ωB97M-V probably spreads the hole over the fluorines too widely. For 112 smaller fluorides where r²SCAN is similarly low, its vertical ionisation energy was a median 0.31 eV (2%) below CCSD(T)'s, and mostly 0.1 to 0.5 eV."]}, "run_times": ["ωB97X-D3(BJ) relaxations of a neutral species, with its vibrations, and its single points in four functionals and with spin–orbit coupling, and its ions at that structure, its Hartree–Fock orbitals and its dipole in small fields, in PySCF (13 atoms): 1,038 s on 8 vCPUs (AMD EPYC).", "ωB97X-D3(BJ) single points of a neutral and its cation, with the neutral's Hartree–Fock orbitals and G0W0 levels, in PySCF (13 atoms): 281 s on 8 vCPUs (AMD EPYC)."]}